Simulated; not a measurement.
{"step": "Ni(Me-amd)* + O* → Ni* + CH3NC(CH3)(O)NCH3*", "abbreviations": {"Me-amd": "N,N'-dimethylacetamidinate, C4H9N2"}, "face": "Ni(111)", "about": "Part of a network of reactions for the thermal atomic layer deposition of Ni on itself. The slab was cut from the crystal at rev-vdW-DF2's lattice (a = 3.497 Å), and is 6.1 Å thick, with its lowest 50% of atoms held. It's a magnet in rev-vdW-DF2, with up to 0.7 μB on an atom, and the learned potentials that proposed its structures take no spin. In rev-vdW-DF2's tests of this slab with Cl, CO and an adatom, a finer k-mesh than the energies' moved an energy of adsorption by up to 0.01 eV (0.8%), a wider cell (where the site was the same) by 0.007 eV (0.4%), and more held layers by 0.01 eV (0.6%), where the percentages are of those energies' mean size. r²SCAN+rVV10 makes the clean slab a stronger magnet than rev-vdW-DF2 does (0.81 μB an atom against 0.65), and can stand apart on it: counted from CH₄ and H₂, it puts a C atom 0.48 eV higher, against at most 0.13 on the pure metals without spin.", "method": "Plane-wave PAW DFT in our DFT code. rev-vdW-DF2 made the structures and vibrations, from starts that learned potentials proposed, and r²SCAN+rVV10, optB88-vdW and RPBE are single points on those structures. optB88-vdW is close kin to rev-vdW-DF2, so their agreement shows little, and RPBE has no dispersion, so it binds large fragments too weakly. A star marks what is adsorbed. Each fragment is alone in its cell on a clean face, where a film that grows is crowded and rough. Energies are electronic, with no zero-point energy unless they say so. The slab is Ni64, with its lowest 32 atoms held, in a cell of 0.85 nm² by 25 Å, with a dipole correction. Its k-mesh is 2×2 shifted for structures and 3×3 shifted for energies, which are extrapolated from a Gaussian smearing of 0.2 eV. Each energy had a search for lower electronic states. rev-vdW-DF2's also tested for a magnet, and the other methods have spin only where it found one. Wavenumbers are with the slab held still, so by the reduced mass the stretch of a bond to one of its atoms is too low, by up to about half where that atom is much the lighter. Reactants and products are each at their lowest found, and apart, from runs that aren't among those timed here. Atoms count as bonded within 1.22 times the sum of their covalent radii plus 0.1 Å, and hollows of different stacking aren't told apart.", "search": "The learned potential PET-MAD began 32 scans, and refined the lowest, which it also tried at 24 other places. Another learned potential climbed from 32 copies of the lowest tops. DFT tried 2 of the lowest paths, and a lower one may exist. Moves between sites and conformers are taken to be faster than the step. One calculator jumped between all these structures, which is the likely cause of any warning on its trajectory's energy.", "known_errors": ["Against 15 barriers of small molecules on Ru, Rh, Ir and NiAl, derived from measurements (three are those of functionals that match molecular beams, one of them RPBE), the mean absolute error was 0.41 eV (46% of the mean size) in rev-vdW-DF2, 0.50 (55%) in r²SCAN+rVV10, 0.35 (39%) in optB88-vdW and 0.16 (18%) in RPBE. On average rev-vdW-DF2 put the 7 from the gas 0.56 eV (77%) too low, the 5 splittings on the surface 0.29 eV (31%) too low and the 3 recombinations 0.28 eV (22%) too high. In rev-vdW-DF2, 29 differences between them of over 0.2 eV (0.87 on average) were 58% off, and 86% had the right sign. So rev-vdW-DF2 missed our pass mark (0.2 eV and 25%, with differences under 50% off and 85% right in sign). RPBE met it. Trends between faces are barely tested. No measured case had a halogen, a precursor or a large ligand, or was on Mo or a silicide.", "In all 26 whole reactions that were checked against tabulated enthalpies (of metal halides, carbonyls and RuO₄), all four methods put the way from the gaseous precursor to the film too far uphill, by a mean 1.6 to 1.9 eV a molecule (47% to 57% of the mean size). Their spread doesn't show this error, and how it's shared among the steps is unknown.", "A random 162 steps were searched again on PET-MAD alone, about three times as hard and from another seed. In rev-vdW-DF2 its top was over 0.1 eV lower (about 14% of a typical barrier) in 24, and that much higher in 11. Only 10 of the lower ones were converged saddles that lead to the products, and those were at most 0.5 eV lower.", "As a test of the program alone, VASP made r²SCAN+rVV10 single points on the same structures for 1099 steps of smaller fragments without spin. Its barriers differed from our DFT code's by a mean 0.004 eV (0.6% of their mean size), and by at most 0.03."], "outcome": "The top is a saddle that was converged on DFT's forces, with a negative curvature along its mode. DFT relaxations from its two sides gave the structures before and after it. Those could stop at 0.05 eV/Å, so either may be a shelf and no true minimum.", "top_above_the_reactants_eV": {"rev-vdW-DF2": 1.98, "r²SCAN+rVV10": 1.74, "optB88-vdW": 2.03, "RPBE": 2.3, "range": "0.56 eV, 28% of their mean size (0.29 eV without RPBE)"}, "reaction_energy_eV": {"rev-vdW-DF2": 1.47, "r²SCAN+rVV10": 1.54, "optB88-vdW": 1.53, "RPBE": 1.62, "range": "0.15 eV, 10% of their mean size (0.07 eV without RPBE)", "signs": "agree"}, "rates": {"about": "By transition-state theory, at kT/h over the highest in free energy of the top and the two sides, with no tunnelling, diffusion or count of equivalent paths. Where two fragments meet, a constant is per site, and is to be multiplied by both coverages. The adsorbate's atoms vibrate harmonically on a rigid slab, with imaginary modes and those under 50 cm⁻¹ raised to that, which understates the entropy of what is loosely bound.", "°C": [200, 300, 400], "forward": {"rev-vdW-DF2_zero_point_change_to_the_top_eV": -0.06, "rev-vdW-DF2_prefactor_over_the_top_at_300_°C_per_s": "2.0e+12", "log10_rate_constant_per_s": {"rev-vdW-DF2": [-8.2, -4.6, -2.1], "r²SCAN+rVV10": [-5.6, -2.5, -0.2], "optB88-vdW": [-8.7, -5.0, -2.4], "RPBE": [-11.6, -7.4, -4.4], "range": [6.0, 4.9, 4.2], "range_without_RPBE": [3.1, 2.5, 2.2]}}, "backward": {"rev-vdW-DF2_zero_point_change_to_the_top_eV": -0.04, "rev-vdW-DF2_prefactor_over_the_top_at_300_°C_per_s": "1.5e+13", "log10_rate_constant_per_s": {"rev-vdW-DF2": [8.1, 9.1, 9.7], "r²SCAN+rVV10": [11.4, 11.8, 12.0], "optB88-vdW": [8.3, 9.2, 9.8], "RPBE": [6.3, 7.6, 8.5], "range": [5.1, 4.2, 3.5], "range_without_RPBE": [3.3, 2.7, 2.3]}}}, "in_rev-vdW-DF2": {"apart": {"Ni(Me-amd)*": "Ni to 4 Ni; N to 1 Ni (×2)", "O*": "O to 3 Ni", "Ni*": "Ni to 3 Ni", "CH3NC(CH3)(O)NCH3*": "N to 2 Ni (×2); O to 1 Ni"}, "along_the_path": {"before": {"eV_against_the_top_on_the_structures_mesh": -2.03, "parting_Ni1–N12_Å": 1.95, "forming_C7–O17_Å": 3.4, "bonded": "Ni to 4 Ni; N to 1 Ni (×2); O to 3 Ni"}, "top": {"eV_against_the_top_on_the_structures_mesh": 0.0, "parting_Ni1–N12_Å": 3.73, "forming_C7–O17_Å": 1.66, "bonded": "Ni to 3 Ni; N to 2 Ni (×2); O to 3 Ni"}, "after": {"eV_against_the_top_on_the_structures_mesh": -0.02, "parting_Ni1–N12_Å": 3.75, "forming_C7–O17_Å": 1.51, "bonded": "Ni to 3 Ni; N to 2 Ni (×2); O to 3 Ni"}}, "at_the_top": {"bonds_to_the_slab_Å": {"Ni1–Ni(s)": [2.26, 2.3, 2.31], "N6–Ni(s)": [2.02, 2.08], "N12–Ni(s)": [1.92, 2.06], "O17–Ni(s)": [1.93, 1.97, 2.0]}, "own_bonds_Å": {"C2–N6": 1.47, "N6–C7": 1.42, "C7–C8": 1.51, "C7–N12": 1.44, "N12–C13": 1.47, "C7–O17": 1.66}, "bader_charge_e": -1.2, "bader_charges_e": {"Ni1": 0.03, "C2": 0.3, "N6": -0.99, "C7": 0.89, "C8": 0.04, "N12": -0.97, "C13": 0.32, "O17": -0.91}, "work_function_eV": {"clean": 5.33, "with_it": 3.79}, "d_band_centre_of_the_bonded_atoms_when_clean_eV": -1.46, "moment_of_the_cell_μB": {"clean": 41.45, "with_it": 42.72}, "largest_move_of_a_slab_atom_Å": 0.3, "wavenumbers_cm-1": "345i 95 101 108 116 132 142 204 219 225 235 266 274 286 294 356 394 412 428 498 577 591 756 847 1002 1006 1065 1068 1085 1086 1121 1166 1227 1351 1382 1386 1399 1407 1415 1423 1435 1453 2850 2874 2922 2936 2944 2955 2959 3037 3060", "structure_Å": "Ni1 0.00 0.00 1.75; C2 -5.47 -0.23 2.65; H3 -5.72 -1.19 2.17; H4 -5.00 -0.46 3.62; H5 -6.42 0.31 2.83; N6 -4.54 0.51 1.78; C7 -4.19 1.81 2.24; C8 -4.50 2.16 3.67; H9 -5.56 1.98 3.88; H10 -4.30 3.23 3.83; H11 -3.89 1.57 4.37; N12 -2.94 2.29 1.69; C13 -1.95 2.72 2.68; H14 -2.29 3.57 3.29; H15 -1.66 1.88 3.35; H16 -1.04 3.04 2.15; O17 -5.19 2.83 1.38; Ni(s) -1.34 -0.73 0.02; Ni(s) 1.16 -0.75 -0.03; Ni(s) -0.08 1.46 -0.03; Ni(s) -3.80 -0.65 0.21; Ni(s) -5.19 1.34 0.05; Ni(s) -2.48 1.44 0.04; Ni(s) -3.73 3.58 0.29; Ni(s) -6.36 3.60 0.07"}}, "run_times": ["a search for a fragment's poses with the learned potential PET-MAD (80 atoms): 1,035 s on 16 vCPUs (AMD EPYC).", "a search for a step's saddles with the learned potential PET-MAD (81 atoms): 2,901 s on 16 vCPUs (Intel Xeon).", "rev-vdW-DF2 search for a saddle and its ends in our DFT code, with the learned potential PET-MAD choosing the steps (81 atoms): 3,293 s on 16 vCPUs (Intel Xeon).", "rev-vdW-DF2 relaxation of a slab in our DFT code (64 atoms): 78 s on 16 vCPUs (AMD EPYC).", "rev-vdW-DF2 single point on a slab in our DFT code, with a search for lower electronic states, 3 runs (64 to 81 atoms): 123 to 274 s each on 16 vCPUs (AMD EPYC, Intel Xeon).", "r²SCAN+rVV10 single point on a slab in our DFT code, with a search for lower electronic states, 2 runs (64 to 81 atoms): 859 to 873 s each on 16 vCPUs (AMD EPYC).", "optB88-vdW single point on a slab in our DFT code, with a search for lower electronic states, 2 runs (64 to 81 atoms): 445 to 463 s each on 16 vCPUs (Intel Xeon).", "RPBE single point on a slab in our DFT code, with a search for lower electronic states, 2 runs (64 to 81 atoms): 187 to 319 s each on 16 vCPUs (AMD EPYC, Intel Xeon).", "searches for saddles and their ends with a learned potential, and not DFT (81 atoms): 23 s on one shared H100.", "rev-vdW-DF2 force constants of an adsorbate by finite differences in our DFT code, 3 runs (81 atoms): 890 to 1,664 s each on 16 vCPUs (AMD EPYC, Intel Xeon)."]}